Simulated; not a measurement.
{"formula": "YAuGa5", "space_group": "P4/mmm", "property": "electric field gradients and quadrupole couplings", "method": {"name": "r²SCAN", "program": "dft", "known_error": "These runs use's own PAW data, which differ from the ground state's."}, "notes": ["The gradients are for atoms at rest. Vzz is the tensor's principal value of largest size. A coupling is the size of eQVzz/h, for the isotope's tabulated quadrupole moment Q (Stone, IAEA, INDC(NDS)-0833, 2021). A site's number counts its element's sites in the structure's order.", "Spin–orbit coupling is left out, which can move the gradients at and beside Au. In our tests it moved some heavy elements' by next to nothing, and Bi's in Bi₂Se₃ by over half."], "caution": "Some of these results are doubtful; see the notes after them.", "structure": {"cell": {"a": 4.425, "c": 6.872}, "sites": [["Y", "1a", 0, 0, 0], ["Au", "1b", 0, 0, 0.5], ["Ga", "1c", 0.5, 0.5, 0], ["Ga", "4i", 0, 0.5, 0.2896]], "relaxed_in": "r²SCAN", "starting_structure": "a calculated one from the Alexandria database"}, "values": {"sites": {"Y": {"Vzz_1e21_V_per_m2": -0.36, "asymmetry": 0.0}, "Au": {"Vzz_1e21_V_per_m2": 1.38, "asymmetry": 0.0, "Vzz_axis": "along c", "isotope": "197Au", "quadrupole_coupling_size_MHz": 18.2, "highest_NQR_line_MHz": 9.12}, "Ga1": {"Vzz_1e21_V_per_m2": 4.36, "asymmetry": 0.0, "isotope": "69Ga", "quadrupole_coupling_size_MHz": 18.0, "highest_NQR_line_MHz": 9.01}, "Ga2": {"Vzz_1e21_V_per_m2": 9.44, "asymmetry": 0.07, "isotope": "69Ga", "quadrupole_coupling_size_MHz": 39.0, "highest_NQR_line_MHz": 19.5}}}, "ground_state": {"method": "r²SCAN", "program": "dft", "energy_above_hull_meV_per_atom": 93, "magnetic_order": "none"}, "notes_on_the_results": {"notes": ["At Au, a coarser mesh of k-points changes the gradient by 9%.", "By Löwdin's projections in the DFT code, Au's d orbitals hold 9.47 electrons, and dxy + dx²−y² − (dxz + dyz)/2 − dz² is −0.02, with z along the axis of Vzz. These counts move charge from anions to cations, so they compare only between sites with like neighbours, and to about 0.03 electron. A positive imbalance makes Vzz more positive, but uneven p orbitals, which aren't counted, often outweigh it.", "The gradient at Au is less sure than the known error says. Those of linear gold(I) were 11 to 38% too small, and those of square-planar gold(III) up to 1.9 mm/s off, most of all where the measured one is near zero.", "At Y, Ga1 and Ga2, a coarser mesh of k-points may change the gradient by up to a quarter, or by 0.04 × 10²¹ V/m² where it is small."]}, "run_times": {"this_property": ["r²SCAN single point with electric field gradients (7 atoms, 2,904 k-points): 40 s on 4 vCPUs (Intel Xeon).", "r²SCAN single point with electric field gradients on a coarser k-mesh as a check (7 atoms, 1,400 k-points): 19 s on 4 vCPUs (Intel Xeon).", "r²SCAN single point (7 atoms, 640 k-points): 22 s on 4 vCPUs (Intel Xeon).", "Together these used 5.4 vCPU-minutes."]}}